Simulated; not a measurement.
{"formula": "Ca2IrZn3", "space_group": "P6_3/mmc", "property": "orbital make-up of the electronic states", "method": {"name": "r²SCAN, with Löwdin's projections of the states", "program": "our DFT code", "known_error": "In our tests on 61 crystals, our DFT code and VASP agreed within 0.05 eV on a centre and 1 point on a share nine times in ten, but another choice of orbitals often changes a share by 10 to 60% of itself, and typically moves a centre by 0.1 eV, or by 0.3 for an early metal's d and 0.7 for a metal's p."}, "notes": ["Our DFT code projects the states on free atoms' orbitals, made orthogonal by Löwdin's method, and our own script averages over energy, so counts and shares are approximate.", "A shell's centre is the mean energy of the middle 80% of its filled states, over all its element's atoms, and its marks are the means around their 10% and 90% points. Its count includes its share of the bonds, so a formally empty shell has one too.", "In our tests against measurement (in arXiv:1505.05245 and arXiv:2007.11150), r²SCAN put the d states of Zn and Cd 1.6 to 3.2 eV too high.", "Energies are from the Fermi level, and states are counted down to −12 eV, or −17 for Zn 3d. A shell may have gaps between its marks, so its centre is a mean and needn't be a level. Weight in a distant band can pull a mark far out, and the centre too.", "Densities of states are of both spins, and are converged to about 5%, except beside narrow peaks and in dips. Those at the Fermi level are averaged over about 0.1 eV, so beside a steep edge they take in its tail.", "The empty d shell of Ca is projected on for the shares, and not for the counts.", "The d shell of Ca is wide enough to take in part of the neighbours' states, so its weight at the Fermi level can be too high.", "These states are calculated without spin–orbit coupling, which would split Ir 5d."], "caution": "Some of these results are doubtful; see the notes after them.", "structure": {"cell": {"a": 5.362, "c": 8.932}, "sites": [["Ca", "4f", "1/3", "2/3", 0.052], ["Ir", "2a", 0, 0, 0], ["Zn", "6h", 0.8388, 0.6776, 0.25]], "relaxed_in": "r²SCAN", "starting_structure": "a calculated one from the Alexandria database"}, "values": {"filled_shells": {"Ir 5d": {"electrons_per_atom": 8.7, "centre_eV": -2.21, "lower_mark_eV": -3.8, "upper_mark_eV": -1.2}, "Zn 3d": {"electrons_per_atom": 10.0, "centre_eV": -7.3, "lower_mark_eV": -7.7, "upper_mark_eV": -7.0}}, "states_at_the_fermi_level_per_eV_per_atom": 0.58, "mean_states_per_eV_per_atom_in_ranges_from_the_fermi_level": {"−1.5 to 0 eV": 0.46, "−0.3 to 0 eV": 0.47, "0 to 0.3 eV": 0.52, "0 to 1.5 eV": 0.44}, "shares_at_the_fermi_level_percent": {"Ca 3d": 33, "Ir 5d": 17, "Zn 3d": 1, "the rest": 49}, "states_at_the_fermi_level_per_eV_per_atom_of_its_element": {"Ca 3d": 0.57, "Ir 5d": 0.59, "Zn 3d": 0.012}}, "ground_state": {"method": "r²SCAN", "program": "our DFT code", "energy_above_hull_meV_per_atom": 0, "magnetic_order": "none"}, "notes_on_the_results": {"notes": ["Within 1.5 eV of the Fermi level the density of states, per eV and atom and averaged over about 0.1 eV, is highest (0.69) at the lower end of that range. Within 1.5 eV of the Fermi level it is lowest (0.22) at −0.35 eV.", "The rest of the states lies in shells that aren't named, such as most elements' outer s, or in no orbital, as between the atoms. At the Fermi level it is so large that the named shells are a poor description. Most metals' empty p shells aren't projected on, so their neighbours' counts and shares take in part of that weight."]}, "run_times": {"this_property": ["Our DFT code, r²SCAN single point with density of states, 2 runs (12 atoms, 256 k-points, 1,568-point k-mesh for the density of states): 16 to 23 s each on 16 vCPUs (AMD EPYC).", "Of these, the runs added for the analysis of the shells (methods run: r²SCAN) used 4.3 vCPU-minutes.", "Of these, the runs added for the analysis of the Fermi level (methods run: r²SCAN) used 6.1 vCPU-minutes.", "A calculation may also rest on runs that weren't added for it."]}}